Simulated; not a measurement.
{"formula": "Ni8Te", "space_group": "I4/mmm", "property": "magnetic ground state among collinear orders", "method": {"name": "r²SCAN", "program": "dft", "known_error": "On metals of V to Ni other than oxides and halides in our tests, it told rightly whether a magnet has a net moment or is an antiferromagnet in 82 of 96, made strong magnets' net moments 14% too large on average, and gave moments to 13 of 22 that have no magnetic order. Its competing phases and elements may have used any of our builds. Put on one zero, their energies agreed within 0.13 meV per atom in nine of ten, but about one magnetic run in fifty ended in another state."}, "notes": ["The moments are spins alone, and a site's is that within a sphere whose radius is about 0.4 of its atom's shortest bond.", "A label such as Ni1 counts that element's sites, in the structure's order.", "The values with spin–orbit coupling rest on a further run, with no atom moved and the spins started along c. All the others leave it out.", "Moments that are too large can reverse the polarisation's sign, as they do in iron.", "In our tests r²SCAN made most magnetic metals' net moments too large, a few by over half. A weak moment can be several times too large, and even a large one may not be real."], "caution": "Some of these results are doubtful; see the notes after them.", "values": {"magnetic_order": "ferromagnetic", "kind_of_order_is_decided_in_this_method": true, "net_moment_μB_per_formula_unit": 4.04, "magnetisation_T": 0.45, "site_moments_μB": {"Ni1": 0.46, "Ni2": 0.65}, "spin_polarisation_at_fermi_level_percent": -60, "with_spin_orbit": {"sizes_of_spin_moments_μB": {"Ni": {"from": 0.5, "to": 0.68}}, "net_spin_moment_μB_per_formula_unit": 4.28}, "without_it_on_the_same_k_points": {"sizes_of_spin_moments_μB": {"Ni": {"from": 0.5, "to": 0.68}}, "net_spin_moment_μB_per_formula_unit": 4.29}, "list_of_orders": [{"order": "parallel spins", "energy_meV_per_magnetic_atom": 0}, {"order": "spins opposed in none of the Ni2–Ni2 pairs at 2.41 Å, all at 3.65 Å and none at 5.16 Å (0.5 μB on only half of the Ni)", "energy_meV_per_magnetic_atom": 23}, {"order": "spins opposed in none of the Ni1–Ni1 pairs at 2.45 Å, all at 2.61 Å and none at 5.16 Å (0.3 μB on only half of the Ni)", "energy_meV_per_magnetic_atom": 27}]}, "structure": {"cell": {"a": 7.572, "c": 3.609}, "sites": [["Ni", "8h", 0.3276, 0.3276, 0], ["Ni", "8i", 0.3406, 0, 0], ["Te", "2a", 0, 0, 0]], "relaxed_in": "r²SCAN", "starting_structure": "a calculated one from the Alexandria database"}, "ground_state": {"method": "r²SCAN", "program": "dft", "energy_above_hull_meV_per_atom": 119}, "notes_on_the_results": {"notes": ["By their coarse meshes of k-points, the list's energies can be several meV off.", "The polarisation is averaged over about 0.1 eV, and is negative since it favours the minority spin.", "The pairs that Te bridges at over 140° are Ni–Te–Ni at 5.16 Å (180°).", "This is the lowest state found from 11 collinear starts. The list's distances and energies, per Ni, are from rougher runs with fewer k-points, on the structure relaxed from parallel spins. With the two compared states relaxed and with the full k-points, the best other state lies 21 meV per Ni higher. The list leaves out further states, from +27 up."]}}